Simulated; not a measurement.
{"formula": "Ba2FeCl6", "space_group": "P2_1/c", "property": "electric field gradients and quadrupole couplings", "method": {"name": "r²SCAN+U+rVV10 (U = 2.5 eV on Fe)", "program": "dft", "known_error": "In our tests on 74 crystals, none a known magnet or with a U, 83 quadrupole couplings lay typically 10% from the measured ones, but small ones can be far off, and in four salts with nearly degenerate d orbitals Fe's Mössbauer splittings were mostly 1.6 to 3 times too large."}, "notes": ["The gradients are for atoms at rest. Vzz is the tensor's principal value of largest size. A coupling is the size of eQVzz/h, for the isotope's tabulated quadrupole moment Q (Stone, IAEA, INDC(NDS)-0833, 2021). A site's number counts its element's sites in the structure's order.", "The gradients are those of the magnetic state, whose order, uneven filling of the orbitals or slight distortion can give a site a gradient or an asymmetry that the structure's symmetry forbids. Where it makes a site's atoms differ, the largest is given. An NQR line leaves out the hyperfine field of that order, which would split it.", "The remaining notes are on the crystal's structure and ground state.", "In our tests on five chlorides and bromides, the gap in r²SCAN with a U was up to 1.5 eV too narrow.", "r²SCAN+U+rVV10 can choose the wrong magnetic order, or give one to a crystal that really has none."], "caution": "Some of these results are doubtful; see the notes after them.", "structure": {"cell": {"a": 6.549, "b": 7.896, "c": 11.362, "beta": 123.54}, "sites": [["Ba", "4e", 0.2884, 0.1026, 0.7415], ["Fe", "2a", 0, 0, 0], ["Cl", "4e", 0.1641, 0.0176, 0.2498], ["Cl", "4e", 0.2078, 0.7094, 0.0471], ["Cl", "4e", 0.3626, 0.1649, 0.0422]], "relaxed_in": "r²SCAN+U+rVV10 (U = 2.5 eV on Fe)", "starting_structure": "a calculated one from the Alexandria database"}, "values": {"sites": {"Ba": {"Vzz_1e21_V_per_m2": 4.05, "asymmetry": 0.73, "isotope": "137Ba", "quadrupole_coupling_size_MHz": 23.1, "highest_NQR_line_MHz": 12.5}, "Fe": {"Vzz_1e21_V_per_m2": 17.5, "asymmetry": 0.17}, "Cl1": {"Vzz_1e21_V_per_m2": 4.6, "asymmetry": 0.57, "Vzz_axis": "towards a neighbouring Fe", "isotope": "35Cl", "quadrupole_coupling_size_MHz": 9.08, "highest_NQR_line_MHz": 4.78}, "Cl2": {"Vzz_1e21_V_per_m2": -5.27, "asymmetry": 0.95, "Vzz_axis": "at 75° to its shortest bond (to Fe)", "isotope": "35Cl", "quadrupole_coupling_size_MHz": 10.4, "highest_NQR_line_MHz": 5.93}, "Cl3": {"Vzz_1e21_V_per_m2": 3.47, "asymmetry": 0.9, "Vzz_axis": "towards a neighbouring Fe", "isotope": "35Cl", "quadrupole_coupling_size_MHz": 6.85, "highest_NQR_line_MHz": 3.86}}}, "ground_state": {"method": "r²SCAN+U+rVV10", "program": "dft", "energy_above_hull_meV_per_atom": 0, "magnetic_order": "antiferromagnetic"}, "notes_on_the_results": {"notes": ["By Löwdin's projections, Cl1's p orbital along the axis of Vzz holds 1.81 electrons, and the two across it 1.86 each on average; Cl2's p orbital along the axis of Vzz holds 1.90 electrons, and the two across it 1.82 each on average; Cl3's p orbital along the axis of Vzz holds 1.83 electrons, and the two across it 1.84 each on average. These counts move charge from anions to cations, so they compare only between sites with like neighbours, and to about 0.03 electron. In our tests an imbalance of under 0.2 electron followed the gradient poorly.", "Where the asymmetry is near 1, Vzz's sign and axis say little.", "The remaining notes are on the crystal's structure and ground state.", "The electrons with a U may settle in several states, and this is the lowest that a search found in this cell."]}, "run_times": {"this_property": ["r²SCAN+U+rVV10 single point with electric field gradients (18 atoms, 80 k-points, spin-polarised): 1.8 min on 16 vCPUs (Intel Xeon).", "r²SCAN+U+rVV10 single point (18 atoms, 80 k-points, spin-polarised): 2.6 min on 16 vCPUs (Intel Xeon).", "Together these used 70 vCPU-minutes."]}}